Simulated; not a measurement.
{"formula": "Al2O3", "space_group": "R-3c", "property": "a dopant's or impurity's charge states, levels and formation energy", "of": {"defect": "Nb on Al's site"}, "series": ["Guests on Al's site in Al2O3 (R-3c)", "Nb on Al's site in different crystals"], "results": {"r²SCAN": {"method": {"name": "r²SCAN supercell at one k-point, searched from several starting structures in PBEsol, with more supplied afterwards, corrected for its size, and set against HSE06's band edges, with the energies of the states that are stable or nearly so from a larger supercell of 190 atoms", "program": "VASP 6.6.1 for the supercells and the alignment of the band edges, and our DFT code for the host's permittivities, gap in HSE06 and competing phases, with our own scripts for the search, the relaxations and the size correction", "known_error": "As it's run here, against 33 measured levels of 4d and 5d metals on a site (21 in Si or Ge), this method was 0.18 eV off on average, or 14% of the gap (35% at worst), and mostly too high, where guessing mid-gap is 26% off. Any that it didn't find in the gap (5) count as at its edge. That passed our mark. The tests of the method as it's run here weren't blind: the calculation, and our rules for which values count, were refined after results on those cases had been seen, though nothing was fitted to them. Formation energies were checked only for 8 interstitial 3d metals in Si, and were 0.43 eV (16%) from measured ones on average, and mostly too low.", "formation_energies": "They are VASP's, all lowered by 0.06 eV, which is our DFT code's difference from it on single points at a charge of +1, each with its own elements. That is because VASP's PAW files here are lighter."}, "values": {"host_band_gap_in_HSE06_eV": 8.11, "stable_charges": [2, 1, 0, -1], "transition_levels": [{"charges": "+2/+1", "above_valence_band_eV": 3.77, "below_conduction_band_eV": 4.34}, {"charges": "+1/0", "above_valence_band_eV": 4.86, "below_conduction_band_eV": 3.25}, {"charges": "0/-1", "above_valence_band_eV": 6.27, "below_conduction_band_eV": 1.84}], "formation_energy_with_fermi_level_at_valence_band_top_eV": {"+2": -5.53, "+1": -1.76, "0": 3.1, "-1": 9.37, "-2": 17.61}, "formation_energy_with_fermi_level_in_mid_gap_eV": 2.3, "growth_for_these_energies": {"favours_the_defect": "most", "chemical_potentials_from_elements_at_0_K_eV": {"Nb": -0.9, "Al": -2.64}, "in_equilibrium_with": ["solid Al₂Nb₆O₁₁ (structure from our own calculations)", "solid AlNbO₄ from the Materials Project"]}, "unpaired_electrons": {"+2": 0, "+1": 1, "0": 2, "-1": 3}, "capture_of_a_carrier": {"charge_before": 2, "captures": "electron", "zero_phonon_line_eV": 4.34, "relaxation_energy_eV": 1.21, "mean_phonon_energy_meV": 97, "huang_rhys_factor": 12.5, "classical_barrier_to_nonradiative_capture_eV": 2.03, "emission_peak_if_radiative_eV": 3.13, "emission_width_at_300_K_eV": 0.82}}, "bader_charges": {"method": "Bader's partition of r²SCAN's density in our DFT code, on VASP's structures and spins, in units of e. They are usually much smaller than formal charges.", "by_the_cell's_charge": {"+2": {"guest": 2.92, "atom_that_it_replaces": 2.6, "nearest_neighbours": [{"element": "O", "count": 6, "mean_charge": -1.52, "in_the_perfect_crystal": -1.73}]}, "+1": {"guest": 2.5, "atom_that_it_replaces": 2.6, "nearest_neighbours": [{"element": "O", "count": 6, "mean_charge": -1.58, "in_the_perfect_crystal": -1.73}]}, "0": {"guest": 2.02, "atom_that_it_replaces": 2.6, "nearest_neighbours": [{"element": "O", "count": 6, "mean_charge": -1.64, "in_the_perfect_crystal": -1.73}]}, "−1": {"guest": 1.48, "atom_that_it_replaces": 2.6, "nearest_neighbours": [{"element": "O", "count": 6, "mean_charge": -1.68, "in_the_perfect_crystal": -1.73}]}}}, "second_code": {"method": "Our DFT code repeated the stable states in r²SCAN as single points on VASP's structures and spins, with its own PAW files and its own energies of the elements. It then searched each for a lower electronic state, with the spin free and the atoms held. The structures, the band edges, any change in a larger supercell and any hydrogen-like estimate are taken from the first calculation, so those aren't checked.", "levels_above_valence_band": {"(+2/+1)": {"VASP_eV": 3.77, "dft_eV": 3.8, "difference_as_percent_of_the_gap": 0.4}, "(+1/0)": {"VASP_eV": 4.86, "dft_eV": 4.87, "difference_as_percent_of_the_gap": 0.1}, "(0/−1)": {"VASP_eV": 6.27, "dft_eV": 6.26, "difference_as_percent_of_the_gap": -0.1}}, "formation_energy_from_the_elements_in_mid_gap": {"VASP_eV": 4.1, "dft_eV": 4.04, "difference_as_percent": -1.5}, "search_by_charge": {"+2": "It found no state more than 0.05 eV lower.", "+1": "It found no state more than 0.05 eV lower.", "0": "It found no state more than 0.05 eV lower.", "−1": "It found no state more than 0.05 eV lower."}}, "g0w0": {"method": "Our DFT code ran G₀W₀ from r²SCAN, without spin–orbit coupling, on the host's own cell, with a k-mesh of 3×3×3, and on the defect's closed shells, with the supercell's 80 sites and one k-point. A closed shell's quasiparticle gives the level with the atoms held, and our own code corrects that for the cell's size, taking its charge as a point. VASP's energy of the relaxation that follows is added where an electron leaves, and subtracted where one arrives. A level that takes several electrons at once is the mean of its steps. These levels weren't converged in the cell's size or checked against measurements, and a d or f level can depend strongly on the functional from which G₀W₀ starts.", "host's_gap_eV": 9.68, "levels": {"(+2/+1)": {"r²SCAN's_level_as_percent_of_HSE06's_gap": 46, "G₀W₀'s_level_above_its_valence_band_eV": 4.26, "as_percent_of_its_gap": 44, "steps": [{"from_charge": 2, "to_charge": 1, "G₀W₀'s_level_with_the_atoms_held_eV": 5.46, "r²SCAN's_relaxation_energy_eV": 1.21, "change_in_a_larger_supercell_eV": 0.01}]}}}}, "HSE06": {"method": {"name": "HSE06 supercell at one k-point, with the atoms relaxed from where r²SCAN left them after a search in PBEsol, and from the structures that were supplied afterwards, and corrected for its size, with r²SCAN's changes of energy in a larger supercell of 190 atoms", "program": "Our DFT code, after the semilocal runs in VASP 6.6.1, with our own scripts for the search, the relaxations and the size correction", "known_error": "As it's run here, against 33 measured levels of 4d and 5d metals on a site (21 in Si or Ge), this method was 0.12 eV off on average, or 10% of the gap (32% at worst), and mostly too high, where guessing mid-gap is 26% off. Any that it didn't find in the gap (6) count as at its edge. That passed our mark. The tests of the method as it's run here weren't blind: the calculation, and our rules for which values count, were refined after results on those cases had been seen, though nothing was fitted to them."}, "values": {"host_band_gap_eV": 8.12, "stable_charges": [2, 1, 0, -1, -2], "transition_levels": [{"charges": "+2/+1", "above_valence_band_eV": 3.57, "below_conduction_band_eV": 4.55}, {"charges": "+1/0", "above_valence_band_eV": 4.71, "below_conduction_band_eV": 3.41}, {"charges": "0/-1", "above_valence_band_eV": 6.17, "below_conduction_band_eV": 1.95}, {"charges": "-1/-2", "above_valence_band_eV": 8.08, "below_conduction_band_eV": 0.04}], "capture_of_a_carrier": {"charge_before": 2, "captures": "electron", "zero_phonon_line_eV": 4.55, "relaxation_energy_eV": 1.25, "mean_phonon_energy_meV": 99, "huang_rhys_factor": 12.6, "classical_barrier_to_nonradiative_capture_eV": 2.18, "emission_peak_if_radiative_eV": 3.3, "emission_width_at_300_K_eV": 0.84}}}, "DD-RSH-CAM": {"method": {"name": "DD-RSH-CAM supercell at one k-point, with the atoms relaxed from where r²SCAN left them after a search in PBEsol, and from the structures that were supplied afterwards, and corrected for its size, with r²SCAN's changes of energy in a larger supercell of 190 atoms", "program": "Our DFT code, after the semilocal runs in VASP 6.6.1, with our own scripts for the search, the relaxations and the size correction", "known_error": "As it's run here, against 31 measured levels of 4d and 5d metals on a site (21 in Si or Ge), this method was 0.17 eV off on average, or 13% of the gap (32% at worst), and mostly too high, where guessing mid-gap is 25% off. Any that it didn't find in the gap (6) count as at its edge. That passed our mark. It gave no value for 2 more. The tests of the method as it's run here weren't blind: the calculation, and our rules for which values count, were refined after results on those cases had been seen, though nothing was fitted to them."}, "values": {"host_band_gap_eV": 9.99, "stable_charges": [2, 1, 0, -1, -2], "transition_levels": [{"charges": "+2/+1", "above_valence_band_eV": 4.64, "below_conduction_band_eV": 5.35}, {"charges": "+1/0", "above_valence_band_eV": 5.82, "below_conduction_band_eV": 4.17}, {"charges": "0/-1", "above_valence_band_eV": 7.4, "below_conduction_band_eV": 2.59}, {"charges": "-1/-2", "above_valence_band_eV": 9.52, "below_conduction_band_eV": 0.47}], "capture_of_a_carrier": {"charge_before": 2, "captures": "electron", "zero_phonon_line_eV": 5.35, "relaxation_energy_eV": 1.35, "mean_phonon_energy_meV": 100, "huang_rhys_factor": 13.4, "classical_barrier_to_nonradiative_capture_eV": 2.98, "emission_peak_if_radiative_eV": 4.01, "emission_width_at_300_K_eV": 0.88}}}}, "agreement": "The functionals r²SCAN, HSE06 and DD-RSH-CAM agree that this defect can turn positive (a donor level) or negative (an acceptor level), but not on its charges: in r²SCAN it is stable at a charge of +2, +1, 0 and −1; in HSE06 and DD-RSH-CAM at +2, +1, 0, −1 and −2. A level counts here however deep it is, and needn't dope the crystal. Of the levels that can be compared, (−1/−2) differs most: HSE06 and DD-RSH-CAM put it 100% and 95% of the way up their gaps, and differ by 5% of the gap. These results aren't independent: they share the structures that were supplied, the hybrids otherwise start from r²SCAN's structures and spins, or from each other's, and try no other charge, and r²SCAN takes HSE06's band edges.", "formation_energy_from_the_elements_in_mid_gap": {"about": "The guest comes from its element at 0 K, and any atom that it replaces returns to its own, so no compound limits their chemical potentials. The Fermi level is in the middle of HSE06's gap, and each method has its own lowest charge there. The elements have r²SCAN's structures and magnetic orders in each method, but for weak moments and moves worth under 0.05 eV, and any change that r²SCAN found in a larger supercell is added in each. Unless it's noted otherwise, the r²SCAN and rev-vdW-DF2 values are VASP's, shifted by our DFT code's difference from it on single points in r²SCAN. The HSE06 value comes from the same code and supercells as its levels, with no dispersion forces. The rev-vdW-DF2 value comes from single points in VASP on r²SCAN's structures and spins, at each charge within 0.5 eV of the lowest in r²SCAN. HSE06's and rev-vdW-DF2's formation energies haven't been checked against measurements. HSE06's value rests on elemental Nb, and a hybrid is poorly suited to a metal with partly filled d bands.", "r²SCAN": {"program": "VASP, shifted towards our DFT code", "charge": 1, "energy_eV": 4.04}, "HSE06": {"program": "our DFT code", "charge": 1, "energy_eV": 3.83, "by_charge_with_fermi_level_at_valence_band_top_eV": {"+2": -3.81, "+1": -0.23, "0": 4.48, "−1": 10.65, "−2": 18.73}}, "rev-vdW-DF2": {"program": "VASP, shifted towards our DFT code", "charge": 1, "energy_eV": 4.3}, "agreement": {"on_the_sign": "they agree", "spread_eV": 0.47, "spread_as_percent_of_the_mean_size": 12}}, "explaining_quantities": {"about": "These are for the first supercell, and the charges that came out stable, except those whose energy is only an estimate. Each functional relaxes from the last one's structure, and stops once it's predicted to gain under 8 meV more (16 in r²SCAN, after its first step), so distances may be a few hundredths of an Å off its own minimum, or still the last one's. One k-point can split bonds that should be equal, by as much as 6% for a soft centre in a narrow gap, and so a splitting of that size doesn't show a real distortion. A guest's move off its site may be false too. Orbitals are Kohn–Sham ones at the supercell's one k-point, which misses the band edges, and count from that functional's own valence-band top with no correction for the cell's charge, so they aren't transition levels. The nearest atoms needn't all be bonded.", "host_band_edges_on_r²SCAN's_structure_with_the_mean_potentials_aligned": {"r²SCAN": {"valence_band_top_eV": 0.0, "conduction_band_bottom_eV": 7.15}, "HSE06": {"valence_band_top_eV": -0.88, "conduction_band_bottom_eV": 7.23}}, "host_static_permittivity_in_r²SCAN_principal_values": [9.4, 9.4, 11.4], "r²SCAN": {"moments_and_shares": "within VASP's atomic spheres", "nearest_atoms_of_the_replaced_atom_Å": {"O": [1.86, 1.86, 1.86, 1.97, 1.97, 1.97]}, "by_charge": {"+2": {"no_atom_moved_in_this_functional": true, "nearest_atoms_Å": {"O": [1.89, 1.89, 1.9, 2.05, 2.05, 2.05]}, "guest_off_its_site_Å": 0.06, "largest_move_of_a_host_atom_Å": 0.12, "the_cell's_moment_μB": 0, "highest_filled_orbital": {"eV": -0.23, "percent_on_the_guest": 0}, "lowest_empty_orbital": {"eV": 3.62, "percent_on_the_guest": 79}}, "+1": {"nearest_atoms_Å": {"O": [1.9, 1.99, 2.01, 2.08, 2.09, 2.11]}, "guest_off_its_site_Å": 0.1, "largest_move_of_a_host_atom_Å": 0.17, "the_cell's_moment_μB": 1, "moment_on_the_guest_μB": 0.78, "highest_filled_orbital": {"eV": 3.39, "percent_on_the_guest": 81}, "lowest_empty_orbital": {"eV": 4.22, "percent_on_the_guest": 82}}, "0": {"nearest_atoms_Å": {"O": [2.04, 2.04, 2.05, 2.14, 2.15, 2.15]}, "guest_off_its_site_Å": 0.1, "largest_move_of_a_host_atom_Å": 0.23, "the_cell's_moment_μB": 2, "moment_on_the_guest_μB": 1.52, "highest_filled_orbital": {"eV": 4.28, "percent_on_the_guest": 84}, "lowest_empty_orbital": {"eV": 5.18, "percent_on_the_guest": 85}}, "-1": {"nearest_atoms_Å": {"O": [2.11, 2.11, 2.12, 2.18, 2.18, 2.19]}, "guest_off_its_site_Å": 0.04, "largest_move_of_a_host_atom_Å": 0.28, "the_cell's_moment_μB": 3, "moment_on_the_guest_μB": 2.16, "highest_filled_orbital": {"eV": 5.26, "percent_on_the_guest": 84}, "lowest_empty_orbital": {"eV": 7.9, "percent_on_the_guest": 82}}}}, "HSE06": {"moments_and_shares": "Hirshfeld's and Voronoi's, in our DFT code", "nearest_atoms_of_the_replaced_atom_Å": {"O": [1.86, 1.86, 1.86, 1.97, 1.97, 1.97]}, "by_charge": {"+2": {"nearest_atoms_Å": {"O": [1.88, 1.88, 1.89, 2.04, 2.04, 2.04]}, "guest_off_its_site_Å": 0.06, "largest_move_of_a_host_atom_Å": 0.12, "the_cell's_moment_μB": 0, "highest_filled_orbital": {"eV": -0.24, "percent_on_the_guest": 0}, "lowest_empty_orbital": {"eV": 4.96, "percent_on_the_guest": 62}}, "+1": {"nearest_atoms_Å": {"O": [1.9, 1.98, 2.0, 2.07, 2.08, 2.09]}, "guest_off_its_site_Å": 0.08, "largest_move_of_a_host_atom_Å": 0.16, "the_cell's_moment_μB": 1, "moment_on_the_guest_μB": 0.76, "highest_filled_orbital": {"eV": 3.42, "percent_on_the_guest": 65}, "lowest_empty_orbital": {"eV": 5.63, "percent_on_the_guest": 65}}, "0": {"nearest_atoms_Å": {"O": [2.03, 2.03, 2.04, 2.12, 2.12, 2.13]}, "guest_off_its_site_Å": 0.08, "largest_move_of_a_host_atom_Å": 0.22, "the_cell's_moment_μB": 2, "moment_on_the_guest_μB": 1.49, "highest_filled_orbital": {"eV": 4.41, "percent_on_the_guest": 67}, "lowest_empty_orbital": {"eV": 6.62, "percent_on_the_guest": 66}}, "-1": {"nearest_atoms_Å": {"O": [2.1, 2.1, 2.1, 2.16, 2.16, 2.16]}, "guest_off_its_site_Å": 0.02, "largest_move_of_a_host_atom_Å": 0.26, "the_cell's_moment_μB": 3, "moment_on_the_guest_μB": 2.16, "highest_filled_orbital": {"eV": 5.55, "percent_on_the_guest": 66}, "lowest_empty_orbital": {"eV": 9.13, "percent_on_the_guest": 1}}, "-2": {"nearest_atoms_Å": {"O": [2.11, 2.11, 2.11, 2.19, 2.19, 2.19], "Al": [2.53]}, "guest_off_its_site_Å": 0.13, "largest_move_of_a_host_atom_Å": 1.19, "the_cell's_moment_μB": 2, "moment_on_the_guest_μB": 1.48, "highest_filled_orbital": {"eV": 5.29, "percent_on_the_guest": 66}, "lowest_empty_orbital": {"eV": 8.69, "percent_on_the_guest": 55}}}}, "DD-RSH-CAM": {"moments_and_shares": "Hirshfeld's and Voronoi's, in our DFT code", "nearest_atoms_of_the_replaced_atom_Å": {"O": [1.86, 1.86, 1.86, 1.97, 1.97, 1.97]}, "by_charge": {"+2": {"nearest_atoms_Å": {"O": [1.88, 1.88, 1.88, 2.03, 2.03, 2.03]}, "guest_off_its_site_Å": 0.05, "largest_move_of_a_host_atom_Å": 0.12, "the_cell's_moment_μB": 0, "highest_filled_orbital": {"eV": -0.25, "percent_on_the_guest": 0}, "lowest_empty_orbital": {"eV": 7.09, "percent_on_the_guest": 63}}, "+1": {"nearest_atoms_Å": {"O": [1.9, 1.98, 2.01, 2.06, 2.07, 2.08]}, "guest_off_its_site_Å": 0.08, "largest_move_of_a_host_atom_Å": 0.16, "the_cell's_moment_μB": 1, "moment_on_the_guest_μB": 0.77, "highest_filled_orbital": {"eV": 3.4, "percent_on_the_guest": 65}, "lowest_empty_orbital": {"eV": 7.79, "percent_on_the_guest": 65}}, "0": {"nearest_atoms_Å": {"O": [2.03, 2.04, 2.04, 2.12, 2.12, 2.12]}, "guest_off_its_site_Å": 0.08, "largest_move_of_a_host_atom_Å": 0.22, "the_cell's_moment_μB": 2, "moment_on_the_guest_μB": 1.52, "highest_filled_orbital": {"eV": 4.45, "percent_on_the_guest": 68}, "lowest_empty_orbital": {"eV": 8.82, "percent_on_the_guest": 65}}, "-1": {"nearest_atoms_Å": {"O": [2.11, 2.11, 2.11, 2.16, 2.16, 2.16]}, "guest_off_its_site_Å": 0.03, "largest_move_of_a_host_atom_Å": 0.27, "the_cell's_moment_μB": 3, "moment_on_the_guest_μB": 2.21, "highest_filled_orbital": {"eV": 5.79, "percent_on_the_guest": 67}, "lowest_empty_orbital": {"eV": 11.09, "percent_on_the_guest": 1}}, "-2": {"nearest_atoms_Å": {"O": [2.12, 2.12, 2.12, 2.19, 2.19, 2.19], "Al": [2.53]}, "guest_off_its_site_Å": 0.12, "largest_move_of_a_host_atom_Å": 1.2, "the_cell's_moment_μB": 2, "moment_on_the_guest_μB": 1.54, "highest_filled_orbital": {"eV": 5.88, "percent_on_the_guest": 36}, "lowest_empty_orbital": {"eV": 10.76, "percent_on_the_guest": 8}}}}}, "structure": {"host": {"relaxed_in": "r²SCAN", "relaxed_by": "our DFT code", "cell": {"a": 4.759, "c": 12.996}, "sites": [["Al", "12c", 0, 0, 0.1481], ["O", "18e", 0.3064, 0, 0.25]], "starting_structure": "a measured one from the Crystallography Open Database"}, "defect_in_r²SCAN": {"supercell_vectors_Å": [[-4.759, -8.244, 0.0], [-9.519, 0.0, 0.0], [-4.759, -2.748, -8.664]], "the_16_nearest_atoms_from_the_guest_by_charge_Å": {"+2": [["O", 0.93, 1.45, -0.79], ["O", 0.79, -1.53, -0.79], ["O", -1.72, 0.08, -0.79], ["O", -0.71, -1.31, 1.41], ["O", 1.49, 0.04, 1.41], ["O", -0.78, 1.27, 1.41], ["Al", 0.0, 0.0, 2.81], ["Al", 2.48, 1.42, 0.57], ["Al", 0.0, -2.86, 0.57], ["Al", -2.47, 1.44, 0.57], ["O", -1.43, -2.74, -0.78], ["O", -1.66, 2.61, -0.77], ["O", 3.09, 0.13, -0.78], ["Al", -0.04, 2.81, -1.68], ["Al", 2.45, -1.38, -1.68], ["Al", -2.42, -1.44, -1.68]], "+1": [["O", -1.72, 0.12, -0.8], ["O", 0.89, -1.6, -0.79], ["O", 1.06, 1.51, -0.81], ["O", -0.66, -1.33, 1.46], ["O", 1.53, 0.05, 1.43], ["O", -0.74, 1.33, 1.47], ["Al", 0.05, 0.03, 2.8], ["Al", 0.07, -2.81, 0.57], ["Al", -2.41, 1.46, 0.6], ["Al", 2.49, 1.44, 0.56], ["O", -1.38, -2.71, -0.76], ["O", -1.59, 2.64, -0.75], ["Al", -2.37, -1.41, -1.66], ["O", 3.16, 0.14, -0.76], ["Al", 0.05, 2.82, -1.64], ["Al", 2.49, -1.36, -1.64]], "0": [["O", -1.87, 0.12, -0.8], ["O", 0.84, -1.68, -0.81], ["O", 1.05, 1.56, -0.81], ["O", 1.53, 0.04, 1.5], ["O", -0.73, -1.35, 1.5], ["O", -0.8, 1.31, 1.5], ["Al", 0.0, 0.0, 2.79], ["Al", 0.01, -2.79, 0.58], ["Al", -2.43, 1.4, 0.59], ["Al", 2.42, 1.41, 0.58], ["O", -1.45, -2.74, -0.74], ["O", -1.65, 2.63, -0.74], ["O", 3.1, 0.12, -0.74], ["Al", -2.41, -1.4, -1.61], ["Al", 0.0, 2.8, -1.61], ["Al", 2.43, -1.39, -1.61]], "-1": [["O", -1.92, 0.13, -0.88], ["O", 0.84, -1.73, -0.88], ["O", 1.08, 1.6, -0.88], ["O", -0.84, 1.35, 1.49], ["O", -0.75, -1.4, 1.49], ["O", 1.6, 0.05, 1.49], ["Al", 0.0, 0.0, 2.67], ["Al", 0.01, -2.77, 0.51], ["Al", -2.4, 1.38, 0.51], ["Al", 2.4, 1.4, 0.52], ["O", -1.65, 2.64, -0.8], ["O", 3.11, 0.11, -0.8], ["O", -1.46, -2.75, -0.81], ["Al", -2.4, -1.39, -1.66], ["Al", 2.41, -1.39, -1.66], ["Al", 0.0, 2.78, -1.66]]}}}, "notes": {"on all the methods": ["Charges from +2 to −2 were calculated, in a supercell of 80 atoms whose images lie 9.5 Å apart. There, at one mean-value k-point, away from Γ, VASP relaxed 43 defect structures with PBEsol, and then, with r²SCAN, the best at each charge that the defect held. A relaxation stops, often at its first step in the second functional, once it is predicted to gain under 4 meV more in the first or 8 meV in the second (16 after its first step), and that gain is counted. One that runs out of steps may have up to 50 meV left. The size correction (after Kumagai and Oba) uses a static permittivity of 9.4 to 11.4 by axis. Of the structures in PBEsol, 16 began from random distortions, at charges of +2, +1, 0 and −1. Where PBEsol left other forms near the best there, the lowest few were relaxed in r²SCAN too. Last, two in PBEsol began from the best structure of a nearby charge. That stage found no clearly lower state that is counted. After all that, one more structure was supplied, since other runs of ours suggested a lower state or a further stable charge. At −2 there was one from a separate search of ours for the same defect, in r²SCAN and HSE06, whose moves of the atoms were copied from a wider supercell. That one was relaxed in r²SCAN in the first supercell and, if it was sound there, in the larger one, which decides. That lowered r²SCAN's own state by 0.68 eV at −2. No such find was supplied at other charges, whose changes in the larger supercell stay as they were.", "Only the nearest neighbours are listed, so longer bonds may be left out.", "Every value leaves out spin–orbit coupling, which in r²SCAN hardly changes the host's gap.", "The host was relaxed with its symmetry kept. On a coarser k-mesh that both codes took, VASP's gap with the supercell's PAW files differs from our DFT code's in HSE06 by −0.025 eV (−0.3%), and in DD-RSH-CAM by −0.117 eV (−1.2%). The conduction-band bottom is set by our DFT code's gap, so depths below it from VASP's cells would change by as much against VASP's own.", "DD-RSH-CAM's share of exact exchange comes from the electronic permittivity in r²SCAN, and wasn't made self-consistent. Fitted to the screening in the random-phase approximation on r²SCAN's bands, its inverse range is 1.56 Å⁻¹.", "The search can still miss a lower structure. In 91 settled defects of a random sample, twelve further random starting structures at each charge that they held lowered the least energy at some Fermi level by over 0.1 eV in 11, in r²SCAN's first supercell. The median of those falls was 0.4 eV (17% of the gap), and the largest 1.9 eV. Counting unstable charges too, 27 of 424 states fell by over 0.1 eV. This record's values include no such further random structures.", "To scale any error here, 0.1 eV is 1.2% of this crystal's gap in HSE06. The tests and other runs of ours that the methods' notes cite mostly used earlier builds of the programs."], "on r²SCAN": ["Aligned by the mean electrostatic potential, HSE06's valence-band top lies 0.88 eV below r²SCAN's, and its conduction-band bottom 0.07 eV above r²SCAN's, whose gap is 7.15 eV with the supercell's settings. Unless it is said below, a deep level stays put while those edges move, so its depth changes by that edge's shift.", "With r²SCAN, VASP also relaxed the states that are stable or nearly so in a larger supercell, of 190 atoms whose images lie 12.7 Å apart, and corrected them likewise. That changed their energies by −0.02 eV at +2, 0.00 eV at +1, −0.06 eV at 0, −0.14 eV at −1 and 0.00 eV at −2. The results include those changes, while the structures and the relaxation that follows a capture are the first cell's. Any other charge takes the change of the nearest one that was repeated. Counting from the valence-band top, the first cell alone gave (+2/+1) at 3.75 eV; (+1/0) at 4.91 eV; (0/−1) at 6.35 eV; (−1/−2) at 8.10 eV.", "At a charge of +2, it has 6 O at 1.89 to 2.05 Å, where Al had 6 O at 1.86 to 1.97 Å. At a charge of +1, with one unpaired electron and 87% of the atoms' spin on one Nb, it has 6 O at 1.90 to 2.11 Å, where Al had 6 O at 1.86 to 1.97 Å. At a charge of 0, with two unpaired electrons and 91% of the atoms' spin on one Nb, it has 6 O at 2.04 to 2.15 Å, where Al had 6 O at 1.86 to 1.97 Å. At a charge of −1, with three unpaired electrons and 90% of the atoms' spin on one Nb, it has 6 O at 2.11 to 2.19 Å, where Al had 6 O at 1.86 to 1.97 Å.", "At a charge of +2 the defect can capture an electron from the conduction-band bottom, which frees 4.34 eV. The atoms then move, by 1.1 amu^½ Å in mass-weighted distance, and give 1.21 eV to phonons, so the emission peaks at 3.13 eV. Of that relaxation, 0.52 eV is the correction for the cell's size, mostly for the ions' polarisation beyond it. The motion and its forces are only those within the cell. By the forces that set off that motion, the phonons' mean energy is 97 meV, and so the Huang–Rhys factor is 12. That makes the band 0.81 eV wide at half its height in the cold, and 0.82 eV at 300 K. The two states' parabolas cross 2.0 eV up, which is the classical barrier to capture without light. Any error in HSE06's gap passes into these energies. Stiff modes rule the phonons' mean energy, so the Huang–Rhys factor is a lower bound. This isn't the light of a transition within Nb's own d or f shells, which wasn't calculated. In our tests of an earlier version of this method in GaN, emission peaks were 0.15 to 0.9 eV too low, or 4 to 26% of its gap.", "At a charge of −2 at least one starting structure didn't settle, or moved atoms too far out for this cell, and is left out. Where Nb has a partly filled d or f shell, its levels are less sure, since r²SCAN misplaces such a shell.", "O₂ is taken as no richer than at 1000 K and 1 bar, and all else is at 0 K. With the Fermi level less than 2.76 eV above the valence-band top its energy is below zero, so it would form until it had pushed the Fermi level back.", "HSE06 often makes so wide a gap too narrow, by a few tenths of an eV or, in the widest, by over 2 eV, so levels may lie further from one edge or both than is given, and one just inside the true gap may be missed. The edges' error also passes into the formation energies of charged states, and of those with a shallow or localised carrier.", "The chemical potentials rest on energies at 0 K in r²SCAN, by our DFT code, of the elements, the host and any competing phases, each relaxed within its symmetry and searched for lower magnetic states in small cells. Those phases were picked from lists of known and predicted crystals by earlier calculations and learned potentials' estimates, so one may have been missed. Unmeasured cells that seem to be only the host with a little of the guest weren't counted.", "The potentials depend on a compound of which our lists have no measured structure. If it isn't really so stable, the defect would usually cost less."], "on HSE06": ["Our DFT code then relaxed the perfect cell and six of the defect's structures in HSE06, on the same lattice. The perfect cell's atoms hardly moved. The valence-band top and the gap of 8.12 eV are HSE06's by our DFT code for the crystal's own cell, whose atoms were relaxed likewise, but on a k-mesh and with its symmetry kept. That widened the gap by 0.01 eV.", "At each structure's end our DFT code searched for a lower electronic state, with the net spin free. The atoms were held in that search, so it can miss a state that is lower only once they have moved. For the states that count it found none more than 0.03 eV lower.", "Last, this hybrid relaxed the defect straight from each supplied structure. At −2 that gave the state that counts, whose gain on relaxing is from there.", "With r²SCAN, VASP also relaxed the states that are stable or nearly so in a larger supercell, of 190 atoms whose images lie 12.7 Å apart, and corrected them likewise. That changed their energies by −0.02 eV at +2, 0.00 eV at +1, −0.06 eV at 0, −0.14 eV at −1 and 0.00 eV at −2. HSE06 wasn't run in that cell, and its energies at those charges are given the same changes. Any other charge takes the change of the nearest one that was repeated.", "As the Fermi level rises through the gap, the defect's charge goes from +2 to +1, then 0, then −1, then −2. (+2/+1) lies 3.57 eV above the valence-band top and 4.55 eV below the conduction-band bottom. (+1/0) lies 4.71 eV above the valence-band top and 3.41 eV below the conduction-band bottom. (0/−1) lies 6.17 eV above the valence-band top and 1.95 eV below the conduction-band bottom. (−1/−2) lies 8.08 eV above the valence-band top and 0.04 eV below the conduction-band bottom.", "Counting from the valence-band top, the study from r²SCAN's energies, in HSE06's gap of 8.11 eV on r²SCAN's structure, has (+2/+1) at 3.77 eV; (+1/0) at 4.86 eV; (0/−1) at 6.27 eV.", "At a charge of +2, it has 6 O at 1.88 to 2.04 Å, where Al had 6 O at 1.86 to 1.97 Å. At a charge of +1, with one unpaired electron and 76% of the atoms' spin on one Nb, it has 6 O at 1.90 to 2.09 Å, where Al had 6 O at 1.86 to 1.97 Å. At a charge of 0, with two unpaired electrons and 75% of the atoms' spin on one Nb, it has 6 O at 2.03 to 2.13 Å, where Al had 6 O at 1.86 to 1.97 Å. At a charge of −1, with three unpaired electrons and 72% of the atoms' spin on one Nb, it has 6 O at 2.10 to 2.16 Å, where Al had 6 O at 1.86 to 1.97 Å. At a charge of −2, with two unpaired electrons and 74% of the atoms' spin on one Nb, it has 6 O at 2.11 to 2.19 Å and 1 Al at 2.53 Å, where Al had 6 O at 1.86 to 1.97 Å, and one Al atom has moved 1.2 Å towards the defect's site.", "The defect's own relaxation in HSE06 gained 0.01 eV at +2, 0.02 eV at +1, 0.02 eV at 0, 0.02 eV at −1 and 0.17 eV at −2.", "At a charge of +2 the defect can capture an electron from the conduction-band bottom, which frees 4.55 eV. The atoms then move, by 1.1 amu^½ Å in mass-weighted distance, and give 1.25 eV to phonons, so the emission peaks at 3.30 eV. Of that relaxation, 0.51 eV is the correction for the cell's size, mostly for the ions' polarisation beyond it. The motion and its forces are only those within the cell. By the forces that set off that motion, the phonons' mean energy is 99 meV, and so the Huang–Rhys factor is 13. That makes the band 0.83 eV wide at half its height in the cold, and 0.84 eV at 300 K. The two states' parabolas cross 2.2 eV up, which is the classical barrier to capture without light. Any error in HSE06's gap passes into these energies. Stiff modes rule the phonons' mean energy, so the Huang–Rhys factor is a lower bound. This isn't the light of a transition within Nb's own d or f shells, which wasn't calculated. This hybrid's light, as it's calculated here, wasn't checked against measurement.", "At a charge of −2 at least one starting structure didn't settle, or moved atoms too far out for this cell, and is left out. Where Nb has a partly filled d or f shell, its levels are less sure, since its starting structures and spins come mostly from semilocal functionals, and a hybrid too can misplace such a shell. That near the conduction-band bottom, and at so high a charge, (−1/−2) may not lie in the gap at all, given the error of the correction for the cell's size.", "HSE06 often makes so wide a gap too narrow, by a few tenths of an eV or, in the widest, by over 2 eV, so levels may lie further from one edge or both than is given, and one just inside the true gap may be missed."], "on DD-RSH-CAM": ["Our DFT code then relaxed the perfect cell and six of the defect's structures in DD-RSH-CAM, on the same lattice. The perfect cell's atoms hardly moved. The valence-band top and the gap of 9.99 eV are DD-RSH-CAM's by our DFT code for the crystal's own cell, whose atoms were relaxed likewise, but on a k-mesh and with its symmetry kept. That widened the gap by 0.01 eV. DD-RSH-CAM's share of exact exchange falls from 100% at short range to 32% at long range, which is the inverse of the crystal's electronic permittivity, and is half way between at 0.3 Å.", "At each structure's end our DFT code searched for a lower electronic state, with the net spin free. The atoms were held in that search, so it can miss a state that is lower only once they have moved. For the states that count it found none more than 0.03 eV lower.", "Last, this hybrid relaxed the defect straight from each supplied structure. At −2 that gave the state that counts, whose gain on relaxing is from there.", "With r²SCAN, VASP also relaxed the states that are stable or nearly so in a larger supercell, of 190 atoms whose images lie 12.7 Å apart, and corrected them likewise. That changed their energies by −0.02 eV at +2, 0.00 eV at +1, −0.06 eV at 0, −0.14 eV at −1 and 0.00 eV at −2. DD-RSH-CAM wasn't run in that cell, and its energies at those charges are given the same changes. Any other charge takes the change of the nearest one that was repeated.", "As the Fermi level rises through the gap, the defect's charge goes from +2 to +1, then 0, then −1, then −2. (+2/+1) lies 4.64 eV above the valence-band top and 5.35 eV below the conduction-band bottom. (+1/0) lies 5.82 eV above the valence-band top and 4.17 eV below the conduction-band bottom. (0/−1) lies 7.40 eV above the valence-band top and 2.59 eV below the conduction-band bottom. (−1/−2) lies 9.52 eV above the valence-band top and 0.47 eV below the conduction-band bottom.", "Counting from the valence-band top, the study from r²SCAN's energies, in HSE06's gap of 8.1 eV, has (+2/+1) at 3.77 eV; (+1/0) at 4.86 eV; (0/−1) at 6.27 eV. That puts (+2/+1) 4.34 eV, (+1/0) 3.25 eV and (0/−1) 1.84 eV below HSE06's conduction-band bottom.", "At a charge of +2, it has 6 O at 1.88 to 2.03 Å, where Al had 6 O at 1.86 to 1.97 Å. At a charge of +1, with one unpaired electron and 77% of the atoms' spin on one Nb, it has 6 O at 1.90 to 2.08 Å, where Al had 6 O at 1.86 to 1.97 Å. At a charge of 0, with two unpaired electrons and 76% of the atoms' spin on one Nb, it has 6 O at 2.03 to 2.12 Å, where Al had 6 O at 1.86 to 1.97 Å. At a charge of −1, with three unpaired electrons and 74% of the atoms' spin on one Nb, it has 6 O at 2.11 to 2.16 Å, where Al had 6 O at 1.86 to 1.97 Å. At a charge of −2, with two unpaired electrons and 75% of the atoms' spin on one Nb, it has 6 O at 2.12 to 2.19 Å and 1 Al at 2.53 Å, where Al had 6 O at 1.86 to 1.97 Å, and one Al atom has moved 1.2 Å towards the defect's site.", "The defect's own relaxation in DD-RSH-CAM gained 0.04 eV at +2, 0.03 eV at +1, 0.02 eV at 0, 0.02 eV at −1 and 0.19 eV at −2.", "At a charge of +2 the defect can capture an electron from the conduction-band bottom, which frees 5.35 eV. The atoms then move, by 1.1 amu^½ Å in mass-weighted distance, and give 1.35 eV to phonons, so the emission peaks at 4.01 eV. Of that relaxation, 0.51 eV is the correction for the cell's size, mostly for the ions' polarisation beyond it. The motion and its forces are only those within the cell. By the forces that set off that motion, the phonons' mean energy is 100 meV, and so the Huang–Rhys factor is 13. That makes the band 0.87 eV wide at half its height in the cold, and 0.88 eV at 300 K. The two states' parabolas cross 3.0 eV up, which is the classical barrier to capture without light. Any error in DD-RSH-CAM's gap passes into these energies. Stiff modes rule the phonons' mean energy, so the Huang–Rhys factor is a lower bound. This isn't the light of a transition within Nb's own d or f shells, which wasn't calculated. This hybrid's light, as it's calculated here, wasn't checked against measurement.", "At a charge of −2 at least one starting structure didn't settle, or moved atoms too far out for this cell, and is left out. Where Nb has a partly filled d or f shell, its levels are less sure, since its starting structures and spins come mostly from semilocal functionals, and a hybrid too can misplace such a shell.", "In our tests on oxides of Zn, Cd or main-group metals, DD-RSH-CAM's gap was usually wider than the measured one, in nine of them by 0.7 eV on average. So this gap may be too wide, and levels may lie nearer one edge or both than is given."]}, "run_times": ["HSE06 single point, with a search for lower states, in our DFT code (80 atoms): 145 s on 8 vCPUs (AMD EPYC).", "HSE06 relaxation, with a search for lower states, in our DFT code (80 atoms): 60 s on 8 vCPUs (AMD EPYC).", "HSE06 band edges of the host in our DFT code (10 atoms): 10 s on 16 vCPUs (AMD EPYC).", "HSE06 relaxation of the host's own cell in our DFT code (10 atoms): 27 s on 8 vCPUs (Intel Xeon).", "HSE06 band edges of the host in our DFT code (10 atoms): 23 s on 8 vCPUs (AMD EPYC).", "HSE06 relaxation, with a search for lower states, in our DFT code, 5 runs (80 atoms): 14 to 30 s each on one H200.", "DD-RSH-CAM single point, with a search for lower states, in our DFT code (80 atoms): 190 s on 8 vCPUs (AMD EPYC).", "DD-RSH-CAM relaxation, with a search for lower states, in our DFT code (80 atoms): 142 s on 8 vCPUs (AMD EPYC).", "DD-RSH-CAM band edges of the host in our DFT code (10 atoms): 16 s on 16 vCPUs (AMD EPYC).", "DD-RSH-CAM relaxation of the host's own cell in our DFT code (10 atoms): 128 s on 8 vCPUs (Intel Xeon).", "DD-RSH-CAM band edges of the host in our DFT code (10 atoms): 110 s on 8 vCPUs (Intel Xeon).", "DD-RSH-CAM relaxation, with a search for lower states, in our DFT code, 5 runs (80 atoms): 28 to 80 s each on one H200.", "HSE06 relaxation, with a search for lower states, in our DFT code (80 atoms): 22 s on one H100.", "HSE06 single point, with a search for lower states, in our DFT code (80 atoms): 29 s on one H200.", "DD-RSH-CAM relaxation, with a search for lower states, in our DFT code (80 atoms): 45 s on one H100.", "DD-RSH-CAM single point, with a search for lower states, in our DFT code (80 atoms): 41 s on one H200.", "HSE06 single point of a reference in our DFT code, 2 runs (1 atoms): 11 to 20 s each on 8 vCPUs (AMD EPYC).", "r²SCAN single point, with a search for lower states, in our DFT code, 5 runs (80 atoms): 42 to 74 s each on 8 vCPUs (AMD EPYC, Intel Xeon).", "r²SCAN single point of a reference in our DFT code, 2 runs (1 atoms): 3 to 5 s each on 8 vCPUs (AMD EPYC).", "G₀W₀ of the host in our DFT code (10 atoms): 29 s on 16 vCPUs (Intel Xeon).", "G₀W₀ of a doped supercell in our DFT code (80 atoms): 41 s on 16 vCPUs (Intel Xeon)."]}